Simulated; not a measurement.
{"formula": "ZnRu(NH3)4(NO)(OH)Cl4", "space_group": "Cmc2_1", "property": "relaxed structure and formation energy", "method": {"name": "r²SCAN+rVV10", "program": "dft", "known_error": "On molecular and organic crystals with hydrogen in our tests, none with a Hubbard U, it put 14 formation energies 0.1 eV per atom below their measured enthalpies, and made volumes 5% too small, on average. Its competing phases and elements may have used any of our builds. Put on one zero, their energies agreed within 0.13 meV per atom in nine of ten, but about one magnetic run in fifty ended in another state."}, "notes": ["The hull is built from a list of measured and predicted phases of these elements, in the same method. Most of those were relaxed by a learned potential and then loosely by DFT, which in a few left the potential's cell as it was.", "In our tests the cohesive energies of 22 transition metals missed by 0.4 eV per atom on average, and a compound carries its elements' errors in proportion.", "The formation energy leaves out zero-point energy, which matters with so much hydrogen, and in our tests those of compounds rich in N–H bonds lay 0.06 to 0.19 eV per atom below their measured enthalpies.", "The cohesive energy is relative to free atoms, and not to free molecules.", "A label such as O1 counts that element's sites, in the structure's order.", "Our list of phases has no other structure of this formula, so none was compared.", "In a crystal of molecules, the gap in r²SCAN+rVV10 was typically 35 to 45% narrower than by G₀W₀ in our tests."], "values": {"formation_energy_eV_per_atom": -0.734, "energy_above_hull_meV_per_atom": 45, "cohesive_energy_eV_per_atom": 3.57, "band_gap_eV": 3.05, "gap_is_direct": true, "least_direct_gap_eV": 3.05, "density_g_per_cm3": 2.42, "volume_Å3_per_atom": 11.18, "magnetic_order": "none", "dimensions_of_bonding": 0, "is_polar": true, "nearest_neighbours_Å": {"O–H": 0.97, "N–H": 1.02, "O–N": 1.15, "Ru–N": 1.74, "Zn–Cl": 2.25}, "neighbours": {"Zn": "4 Cl (2 at 2.25, 1 at 2.28 and 1 at 2.30 Å) [ZnCl₄ tetrahedron, angles 106 to 122°]", "Ru": "5 N (1 at 1.74, 2 at 2.10 and 2 at 2.12 Å) and 1 O at 1.98 Å [RuN₅O octahedron, uneven bonds, angles 86 to 96°]", "O1": "1 N at 1.15 Å", "O2": "1 H at 0.97 Å and 1 Ru at 1.98 Å", "N1": "1 O at 1.15 Å and 1 Ru at 1.74 Å (O–N–Ru 174°)", "N2 and N3": "3 H at 1.02 to 1.03 Å and 1 Ru at 2.10 to 2.12 Å", "H1": "1 O at 0.97 Å, facing 2 Cl at 2.76 Å (O–H···Cl 135°)", "H2": "1 N at 1.03 Å, facing 1 O at 1.92 Å (N–H···O 162°)", "H3": "1 N at 1.02 Å, facing 1 Cl at 2.64 Å (N–H···Cl 135°)", "H4, H5, H6 and H7": "1 N at 1.02 Å, facing 1 Cl at 2.30 to 2.41 Å (N–H···Cl 153 to 173°)", "Cl1, Cl2 and Cl3": "1 Zn at 2.25 to 2.30 Å"}, "lowest_mixture_of_other_formulas": [{"formula": "NH4Cl", "space_group": "P-43m", "share_of_atoms": 0.692, "formation_energy_eV_per_atom": -0.706, "structure_is_from": "the Materials Project"}, {"formula": "Zn(OH)Cl", "space_group": "P2_1/c", "share_of_atoms": 0.154, "formation_energy_eV_per_atom": -1.396, "structure_is_by_analogy": true}, {"formula": "N2", "space_group": "P4_2/mnm", "share_of_atoms": 0.077, "formation_energy_eV_per_atom": -0.047, "structure_is_from": "the Materials Project"}, {"formula": "RuO2", "space_group": "P4_2/mnm", "share_of_atoms": 0.058, "formation_energy_eV_per_atom": -1.236, "structure_is_from": "the Materials Project"}, {"formula": "Ru", "share_of_atoms": 0.019}], "energy_above_that_mixture_meV_per_atom": 45}, "structure": {"cell": {"a": 7.823, "b": 16.209, "c": 9.168}, "sites": [["Zn", "4a", 0, 0.1164, -0.0047], ["Ru", "4a", 0, 0.3889, 0.1103], ["O", "4a", 0, 0.262, 0.3307], ["O", "4a", 0, 0.4825, 0.9724], ["N", "4a", 0, 0.3094, 0.2375], ["N", "8b", 0.1907, 0.4539, 0.2236], ["N", "8b", 0.1936, 0.3382, 0.9757], ["H", "4a", 0, 0.465, 0.5232], ["H", "8b", 0.1481, 0.4783, 0.3205], ["H", "8b", 0.1511, 0.3195, 0.8759], ["H", "8b", 0.2134, 0.1185, 0.458], ["H", "8b", 0.2057, 0.0827, 0.7445], ["H", "8b", 0.2497, 0.2878, 0.0225], ["H", "8b", 0.2335, 0.5022, 0.1621], ["Cl", "4a", 0, 0.0215, 0.4475], ["Cl", "4a", 0, 0.1852, 0.7758], ["Cl", "8b", 0.2511, 0.1468, 0.1024]], "relaxed_in": "r²SCAN+rVV10", "before_relaxation": {"source": "a calculated one from the Materials Project", "space_group": "Cmc2_1", "cell": {"a": 8.131, "b": 16.496, "c": 9.641}, "sites": [["Zn", "4a", 0, 0.111, 0], ["Ru", "4a", 0, 0.3905, 0.1082], ["O", "4a", 0, 0.2675, 0.3266], ["O", "4a", 0, 0.4804, 0.9698], ["N", "4a", 0, 0.3131, 0.234], ["N", "8b", 0.1874, 0.4548, 0.2178], ["N", "8b", 0.1899, 0.3384, 0.981], ["H", "4a", 0, 0.4662, 0.5139], ["H", "8b", 0.1439, 0.4834, 0.3058], ["H", "8b", 0.1516, 0.3244, 0.8824], ["H", "8b", 0.2136, 0.1213, 0.4706], ["H", "8b", 0.2173, 0.0829, 0.7473], ["H", "8b", 0.2353, 0.2854, 0.0225], ["H", "8b", 0.2387, 0.4989, 0.1559], ["Cl", "4a", 0, 0.0269, 0.4595], ["Cl", "4a", 0, 0.1746, 0.786], ["Cl", "8b", 0.2415, 0.1461, 0.1031]]}}, "notes_on_the_results": {"notes": ["DFT reaches this structure both by itself and after a learned potential has taken the relaxation's first steps. No distortion of lower symmetry was looked for, except any that an order of spins or orbitals brings, so the crystal may be unstable against one.", "The strongest bonds, judged by their lengths, form separate RuO₂N₅H₁₃ and ZnCl₄ groups, and the shortest contact between those is O–H at 1.92 Å. That joins two of one kind of part, and not parts of different kinds. Between atoms other than H it is O–N at 2.91 Å.", "The formation energy is relative to hcp Zn, hcp Ru, O₂ molecules, N₂ molecules, H₂ molecules and Cl₂ molecules.", "The relaxed crystal is itself among the listed phases, one from the Materials Project, and the Materials Project or the COD lists a sample in its space group.", "No moments survive from a start with parallel spins.", "The band gap is direct, at Γ. The conduction bands are as low at the zone-boundary point k = (0.5, 0.5, 0), to within 0.01 eV. Here k is in the reciprocal axes of the conventional cell."]}, "run_times": {"relaxation_and_ground_state": ["The learned potential PET-MAD, first guess at the structure, which DFT may not use (52 atoms): 36 s on 4 vCPUs (AMD EPYC).", "r²SCAN+rVV10 single point, 2 runs (52 atoms, 3×3×3 k-mesh, spin-polarised): 19 to 28 s each on 16 vCPUs.", "r²SCAN+rVV10 relaxation, 3 runs (52 atoms): from 22 s (12 k-points, 8 steps) to 38 s (72 k-points, 2 steps) on 16 vCPUs (Intel Xeon), summing to 92 s.", "r²SCAN+rVV10 single point with band energies, 2 runs (52 atoms, 3×3×3 k-mesh): 16 s (bands at 35 k-points) and 23 s (bands at 10 k-points) on 16 vCPUs.", "Together these used 50 vCPU-minutes."]}}